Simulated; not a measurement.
{"property": "XPS core-level shifts at a defect", "host": "β-Ga₂O₃", "formula": "Ga2O3", "space_group": "C2/m", "defect": "Be on a site of Ga next to Ca on a site of Ga", "symbol": "Be_Ga–Ca_Ga(0)", "charge": 0, "series": ["Core-level shifts of Be in β-Ga₂O₃", "Core-level shifts of Ca in β-Ga₂O₃", "Core-level shifts of the host's atoms around a guest on a site of Ga next to Ca on a site of Ga in β-Ga₂O₃"], "method": "Every value is calculated by DFT, and not measured, in the plane-wave PAW program VASP 6.6.1. The cell has 170 sites, on a lattice from r²SCAN in our DFT code, with one mean-value k-point, a cutoff of 410 eV, a finer grid for the density than usual and the PAW files Be_GW, Ca_sv, Ga_d_GW and O. The start is the lowest state of this charge in an earlier search of many sites, shapes and spins, in r²SCAN and HSE06. Its relaxation is in the meta-GGA r²SCAN, as a closed shell. That state's bonds, charges and core levels are used to choose at most three atoms, within 5.5 Å of the defect. On that structure, r²SCAN, the screened hybrid HSE06 and the GGA PBEsol give each one's binding energy as the difference of two total energies (ΔSCF), without and with a whole core hole. Its electron leaves the cell, the valence electrons relax, and the atoms and the other core electrons are held. The hole has no spin, and there is no spin–orbit coupling. Such an energy holds a constant of the PAW file, so only its shift is given, from a reference in the same supercell. Our own code aligns each cell with the perfect one by its far atoms' core levels, and takes out the potential of a charged defect's images, as Kumagai and Oba's point charges (Phys. Rev. B 89, 195205) in the crystal's calculated static permittivity. Bader charges are from critic2, with the smooth valence density summed in the whole density's basins, so they can differ from all-electron ones. The warm-ups start from neutral atoms' density, which in a charged cell draws a harmless warning from VASP's mixer (BRMIX).", "definitions": "A positive shift is to a higher binding energy. It's that between two peaks of one sample, with one Fermi level, in the limit of few defects. A defect that moves the Fermi level also moves all the peaks together, which isn't counted. A charged defect's own potential is counted, with no screening by free carriers or by a nearby defect of the other sign. The initial-state part is from the Kohn–Sham core level in the ground state, and the screening part is the rest, which is negative where the electrons screen the hole better than at the reference. The final state is the one that an SCF with a closed shell reached, and there are no satellites, widths or intensities. Few atoms lie beside a dilute defect, so a shift doesn't show that its peak could be seen. A small v is a vacancy.", "lab_check": "This method missed its lab check, whose mark was a mean miss of 25%. On 36 shifts of a host's atom with one or two known bonds changed, r²SCAN's mean miss was 0.63 eV, or 56% of the measured shifts' mean size (59% in HSE06 and 52% in PBEsol). Of the 34 that were measured at 0.3 eV or more, it gave 33 the right sign and 1 almost no shift, but it gave the smaller shift of Si–H in silicon the wrong sign. All are lines of O, C, Si, Ge or As, so no metal's line was checked, and none was measured at a lone defect in a bulk crystal. They are of the same bond at a surface, at an interface or in a film, where its strain, screening and charge differ. Our shift was too large in 13 of the 14 where our defect was charged (mostly O–H), and too small in 15 of the 22 where it was neutral. On 6 shifts between two forms of a guest, mostly in heavily doped or implanted samples, r²SCAN's mean miss was 2.55 eV (89%), with every sign right. Most of that miss is from two shifts in SiO₂ between forms of opposite charge, which it made about 2.5 times too large.", "known_error": "In our tests in r²SCAN, a cell about twice as large moved 35 shifts at 16 charged defects by a mean 0.02 eV (1.5% of their mean size) and at most 0.08, and 12 shifts at 6 neutral ones by a mean 0.04 eV (6%) and at most 0.15, at a deep defect in silicon. A cutoff of 600 eV with harder PAW files for the light elements moved 20 shifts by a mean 0.01 eV (0.7%). Like atoms' core levels in the perfect cells differ by up to 0.04 eV, and mostly by under 0.01, so a shift of under 0.1 eV means little. Searching 61 defects again, with three times the random moves, found a lower state at 7 of their 183 stable charges (4%).", "notes": ["For Be 1s, r²SCAN's initial-state shifts are rough, and so are its screening parts. The whole shifts aren't affected."], "lines": [{"line": "Be 1s", "atom": "Be1", "which": "the defect's own Be", "neighbours_in_r²SCAN": "4 O at 1.57 to 1.72 Å", "Bader_charge_in_r²SCAN_e": 1.73, "against": "the line of Be_Ga(-1) in the same crystal", "shift_eV": {"r²SCAN": 0.95, "HSE06": 0.98, "PBEsol": 0.87}, "agreement_between_methods": "The three methods agree on the sign. They span 0.11 eV, or 12% of their mean size.", "parts_in_r²SCAN_eV": {"initial_state": 0.86, "screening": 0.09}, "alignment_and_images_included_in_r²SCAN_eV": 0.31, "reference_sites_in_r²SCAN": [{"neighbours": "4 O at 1.65 to 1.83 Å", "Bader_charge_e": 1.74}]}, {"line": "Ca 2p", "atom": "Ca2", "which": "the defect's own Ca", "neighbours_in_r²SCAN": "6 O at 2.15 to 2.43 Å", "Bader_charge_in_r²SCAN_e": 1.57, "against": "the line of Ca_Ga(-1) in the same crystal", "shift_eV": {"r²SCAN": 1.07, "HSE06": 1.11, "PBEsol": 1.0}, "agreement_between_methods": "The three methods agree on the sign. They span 0.11 eV, or 10% of their mean size.", "parts_in_r²SCAN_eV": {"initial_state": 1.12, "screening": -0.05}, "alignment_and_images_included_in_r²SCAN_eV": 0.24, "reference_sites_in_r²SCAN": [{"neighbours": "6 O at 2.16 to 2.32 Å", "Bader_charge_e": 1.55}]}, {"line": "O 1s", "atom": "O6", "which": "the O whose bonds the defect changes most, or one of several such, which is on or near a site of its own, 1.7 Å from the nearest part of the defect", "neighbours_in_r²SCAN": "1 O at 1.51 Å, 1 Be at 1.72 Å, 1 Ga at 2.16 Å and 1 Ca at 2.40 Å", "Bader_charge_in_r²SCAN_e": -0.78, "against": "the line of O on the same kind of site in the perfect crystal", "note": "With the hole the lowest empty level lies only 0.04 eV in r²SCAN and 0.03 eV in PBEsol above the highest filled one, at this k-point, and the far atoms feel only part of the charge that they do of a hole in the perfect crystal (66% in r²SCAN and 58% in PBEsol). So some charge may have fallen towards that hole, or another final state may lie close by, and this shift is less sure.", "shift_eV": {"r²SCAN": 1.98, "HSE06": 2.27, "PBEsol": 1.76}, "shift_from_the_mean_line_of_all_its_sites_eV": {"r²SCAN": 1.76, "HSE06": 2.04, "PBEsol": 1.55}, "agreement_between_methods": "The three methods agree on the sign. They span 0.51 eV, or 25% of their mean size.", "parts_in_r²SCAN_eV": {"initial_state": 2.01, "screening": -0.03}, "alignment_and_images_included_in_r²SCAN_eV": -0.05, "reference_sites_in_r²SCAN": [{"share": 0.33, "neighbours": "4 Ga at 1.87 to 2.08 Å", "Bader_charge_e": -1.31, "shift_from_the_mean_eV": 0.1}, {"share": 0.33, "neighbours": "3 Ga at 1.84 to 1.94 Å", "Bader_charge_e": -1.3, "shift_from_the_mean_eV": 0.12}, {"is_this_atom's": true, "share": 0.33, "neighbours": "3 Ga at 1.84 to 1.94 Å", "Bader_charge_e": -1.3, "shift_from_the_mean_eV": -0.22}]}], "structure_in_r²SCAN": {"shape": "One Be lies 0.40 Å from a 4-fold site of Ga, with 4 O at 1.57 to 1.72 Å. One Ca lies 0.34 Å from a 6-fold site of Ga, with 6 O at 2.15 to 2.43 Å. Those two atoms are 3.20 Å apart. Of the host's other atoms, these have drawn together: O–O from 2.95 to 1.51 Å. Of the host's other atoms, these have drawn apart: O–Ga from 1.94 to 2.62 Å. The site of Ga that holds Be is of kind 1 of 2, which has 4 O at 1.84 to 1.87 Å in the perfect crystal. The site of Ga that holds Ca is of kind 2 of 2, which has 6 O at 1.94 to 2.08 Å in the perfect crystal.", "largest_force_eV_per_Å": 0.03, "triplet_above_the_closed_shell_at_this_structure_and_k_point_eV": 2.86, "nearest_and_most_shifted_atoms": {"columns": "atom, x, y and z (Å from the defect's middle), Bader charge (e), and initial-state shift (eV; Be 1s, Ca 2p, Ga 2p and O 1s) from its own site in the perfect crystal, or for one of the defect's own atoms from its reference", "rows": ["Be1 0.026 -0.616 1.474 +1.73 +0.86", "Ca2 -0.026 0.616 -1.474 +1.57 +1.12", "O3 -1.198 -0.745 2.448 -1.45 -0.44", "O4 0.982 0.640 1.400 -1.44 -0.23", "O5 0.705 -2.041 1.001 -0.79 +2.38", "O6 -0.087 -1.339 -0.082 -0.78 +2.01", "O7 2.121 0.705 -1.422 -1.32 -0.88", "O8 -0.480 2.499 -0.474 -1.33 -0.93", "O9 -2.028 0.678 -2.537 -1.33 -0.55", "O10 0.157 -0.973 -3.179 -1.32 -0.29", "O11 0.151 2.331 -3.187 -1.31 -0.53", "Ga12 0.121 2.270 1.214 +1.89 -0.27", "O13 0.517 0.718 4.177 -1.30 -0.01", "Ga14 -1.401 0.719 3.840 +2.00 -0.11", "O15 0.542 -2.322 3.997 -1.30 +0.23", "Ga16 0.060 -2.478 -1.906 +1.98 +0.25", "Ga17 -0.038 -3.824 1.041 +1.92 +0.45", "Ga18 3.200 -2.310 1.760 +1.95 +0.53"]}, "references": {"Be_Ga(-1)": "One Be lies on a 4-fold site of Ga, with 4 O at 1.65 to 1.83 Å. The site of Ga that holds Be is of kind 1 of 2, which has 4 O at 1.84 to 1.87 Å in the perfect crystal.", "Ca_Ga(-1)": "One Ca lies on a 6-fold site of Ga, with 6 O at 2.16 to 2.32 Å. The site of Ga that holds Ca is of kind 2 of 2, which has 6 O at 1.94 to 2.07 Å in the perfect crystal."}, "primitive_cell_Å": ["0.0000 3.0398 0.0000", "-1.3888 0.0000 5.6410", "6.1283 -1.5199 0.0022"], "supercell_matrix": [[-2, -2, -1], [-4, 1, 0], [1, -1, -2]], "nearest_image_Å": 12.6}, "run_times": ["r²SCAN relaxation in VASP, with core levels and a triplet's single point, 3 runs (170 atoms): 2,026 to 2,913 s each on 16 vCPUs (AMD EPYC, Intel Xeon).", "r²SCAN relaxation of the perfect cell in VASP, with core levels (170 atoms): 1,010 s on 16 vCPUs (AMD EPYC).", "r²SCAN single point in VASP, and its Bader charges in critic2, 4 runs (170 atoms): 614 to 777 s each on 16 vCPUs (AMD EPYC, Intel Xeon).", "r²SCAN single points without a core hole and with each, in VASP, from a semilocal warm-up, 4 runs (170 atoms): 704 to 3,109 s each on 16 vCPUs (AMD EPYC).", "HSE06 single point without a core hole, in VASP, from a semilocal warm-up, 4 runs (170 atoms): 2,408 to 3,188 s each on 16 vCPUs (AMD EPYC).", "HSE06 single point with a core hole, in VASP, from a semilocal warm-up, 8 runs (170 atoms): 1,899 to 3,825 s each on 16 vCPUs (AMD EPYC, Intel Xeon).", "PBEsol single points without a core hole and with each, in VASP, from a semilocal warm-up, 4 runs (170 atoms): 457 to 1,808 s each on 16 vCPUs (AMD EPYC, Intel Xeon).", "PBEsol single point without a core hole, in VASP, from a semilocal warm-up (170 atoms): 371 s on 16 vCPUs (AMD EPYC)."]}